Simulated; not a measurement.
{"formula": "TaNi2Se2S", "space_group": "P2_1/m", "property": "band gap", "method": {"name": "HSE06, without phonons or spin–orbit coupling", "program": "dft", "known_error": "In our tests HSE06 closed several narrow gaps, of up to 0.3 eV, and an optical one of 0.75 eV. A zero can also be false where the real crystal has a lower symmetry."}, "notes": ["The calculation keeps the crystal's symmetry, so it could miss a gap that needs orbitals or charges to order, or atoms to pair."], "values": {"band_gap_eV": 0.0, "band_gap_with_spin_orbit_eV": null}, "structure": {"cell": {"a": 6.834, "b": 3.541, "c": 9.487, "beta": 104.05}, "sites": [["Ni", "2e", 0.0614, 0.25, 0.4315], ["Ni", "2e", 0.5879, 0.25, 0.0856], ["Ta", "2e", 0.2176, 0.25, 0.7084], ["Se", "2e", 0.7119, 0.25, 0.4901], ["Se", "2e", 0.9572, 0.25, 0.1683], ["S", "2e", 0.5563, 0.25, 0.8417]], "relaxed_in": "r²SCAN+rVV10", "starting_structure": "a calculated one, made by putting other elements into a structure from the Materials Project or the Crystallography Open Database and relaxing it with the learned potential PET-OMat"}, "ground_state": {"method": "r²SCAN+rVV10", "program": "dft", "energy_above_hull_meV_per_atom": 42, "band_gap_eV": 0.0, "band_gap_with_spin_orbit_eV": 0.0, "magnetic_order": "none"}, "notes_on_the_results": {"notes": ["HSE06 with spin–orbit coupling wasn't run, since so plain a metal would have no gap with it either."]}, "run_times": {"this_property": ["HSE06 single point with band energies (12 atoms, 72 k-points, bands at 10 k-points): 54 s on 16 vCPUs (AMD EPYC).", "HSE06 single point (12 atoms, 72 k-points): 35 s on 16 vCPUs (AMD EPYC).", "Together these used 24 vCPU-minutes."]}}